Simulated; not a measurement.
{"formula": "PdBiAs", "space_group": "P2_13", "property": "relaxed structure and formation energy", "method": {"name": "r²SCAN", "program": "dft", "known_error": "On compounds other than oxides and halides in our tests, it missed measured formation enthalpies by 0.06 eV per atom and volumes by 1.6% on average. Its competing phases and elements may have used any of our builds. Put on one zero, their energies agreed within 0.13 meV per atom in nine of ten, but about one magnetic run in fifty ended in another state."}, "notes": ["A learned potential took the relaxation's first steps, and DFT finished it. No distortion of lower symmetry was looked for, except any that an order of spins or orbitals brings, so the crystal may be unstable against one.", "The values with spin–orbit coupling rest on a further run, with no atom moved. All the others leave it out. In our tests on four compounds of Pb, formation energies lay 0.12 eV per atom below measured enthalpies on average without the coupling, and 0.03 below with it.", "The hull is built from a list of measured and predicted phases of these elements, in the same method. Most of those were relaxed by a learned potential and then loosely by DFT, which in a few left the potential's cell as it was.", "In our tests the cohesive energies of 22 transition metals missed by 0.4 eV per atom on average, and a compound carries its elements' errors in proportion.", "Without spin–orbit coupling, which lowers free atoms of Tl, Pb, Bi and Po, the cohesive energy is too high.", "The states at the Fermi level are averaged over about 0.1 eV.", "The formation energy is relative to fcc Pd (ferromagnetic in r²SCAN, unlike the real metal; the moments lower that metal by about 10 meV per Pd atom), rhombohedral Bi and black As (not its usual form).", "Our list of phases has no other structure of this formula, so none was compared."], "structure": {"cell": {"a": 6.405}, "sites": [["Pd", "4a", 0.0194, 0.0194, 0.0194], ["Bi", "4a", 0.3753, 0.3753, 0.3753], ["As", "4a", 0.6241, 0.6241, 0.6241]], "relaxed_in": "r²SCAN", "before_relaxation": {"source": "a calculated one from the Alexandria database", "space_group": "P2_13", "cell": {"a": 6.449}, "sites": [["Pd", "4a", 0.0209, 0.0209, 0.0209], ["Bi", "4a", 0.3735, 0.3735, 0.3735], ["As", "4a", 0.6251, 0.6251, 0.6251]]}}, "values": {"formation_energy_eV_per_atom": -0.236, "energy_above_hull_meV_per_atom": 44, "cohesive_energy_eV_per_atom": 3.32, "band_gap_eV": 0.0, "states_at_fermi_level_per_eV_per_atom": 0.33, "unenhanced_sommerfeld_coefficient_mJ_per_K2_per_mol_of_atoms": 0.79, "density_g_per_cm3": 9.87, "volume_Å3_per_atom": 21.9, "magnetic_order": "none", "formation_energy_with_spin_orbit_eV_per_atom": -0.21, "band_gap_with_spin_orbit_eV": 0.0, "states_at_fermi_level_with_spin_orbit_per_eV_per_atom": 0.32, "dimensions_of_bonding": 3, "is_polar": false, "nearest_neighbours_Å": {"Pd–As": 2.55, "Bi–As": 2.76}, "neighbours": {"Pd": "3 As at 2.55 Å and 3 Bi at 2.77 Å", "Bi": "1 As at 2.76 Å and 3 Pd at 2.77 Å [6 more As at 3.58 to 3.59 Å]", "As": "3 Pd at 2.55 Å and 1 Bi at 2.76 Å"}, "shortest_distances_of_other_pairs_Å": {"Bi–Bi": 3.92}, "lowest_mixture_of_other_formulas": [{"formula": "PdAs2", "space_group": "Pa-3", "share_of_atoms": 0.5, "formation_energy_eV_per_atom": -0.345, "structure_is_from": "the Materials Project"}, {"formula": "PdBi2", "space_group": "Fm-3m", "share_of_atoms": 0.5, "formation_energy_eV_per_atom": -0.214, "structure_is_from": "Alexandria"}], "energy_above_that_mixture_meV_per_atom": 44}, "notes_on_the_results": {"notes": ["Through its 3 As, Pd shares corners with 6 Pd (Pd–As–Pd 118°). That count leaves out Bi.", "The PdBi₂ in the mixture lies 18 meV per atom below a measured form, which is in space group C2/m (COD 9012855).", "No lower state came from starting with parallel spins."]}, "run_times": {"relaxation_and_ground_state": ["The learned potential PET-MAD, first guess at the structure, which DFT may not use (12 atoms): 13 s on 4 vCPUs (AMD EPYC).", "r²SCAN single point, 5 runs (12 atoms): from 8 s (128 k-points, light settings) to 39 s (432 k-points) on 4 vCPUs (Intel Xeon), summing to 1.9 min.", "r²SCAN relaxation (12 atoms, 128 k-points, 5 steps): 33 s on 4 vCPUs (Intel Xeon).", "r²SCAN single point with band energies (12 atoms, 250 k-points, bands at 60 k-points): 9 s on 16 vCPUs (AMD EPYC).", "r²SCAN single point with density of states (12 atoms, 5×5×5 k-mesh, 10×10×10 k-mesh for the density of states): 15 s on 16 vCPUs (Intel Xeon).", "r²SCAN+SOC single point with density of states (12 atoms, 5×5×5 k-mesh, 10×10×10 k-mesh for the density of states): 39 s on 16 vCPUs (Intel Xeon).", "Together these used 27 vCPU-minutes."]}}